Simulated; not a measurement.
{"formula": "SrHgGeSe4", "space_group": "Ama2", "property": "Bader charges", "method": {"name": "r²SCAN+rVV10, with Bader's analysis of the density", "program": "our DFT code", "known_error": "In our tests on over 100 crystals, our DFT code's and VASP's mean charges of an element differed by 0.01 e in the median, and by about 0.3 e at most, in perchlorates, where our DFT code's match a calculation with all the electrons."}, "notes": ["Sites are numbered by element in the order of the structure's list, and are given only where an element's atoms differ by 0.05 e or more.", "A Bader charge is not an oxidation state: in a salt it's usually smaller, and in an alloy it also counts how the atoms share the space.", "Our own script averages the atoms' charges, and gives any maximum of the density on a bond between two like atoms of a non-metal or metalloid to those atoms.", "The values leave out spin–orbit coupling.", "The remaining notes are on the crystal's structure and ground state.", "The gap in r²SCAN+rVV10 is typically 20 to 30% too narrow, by our tests."], "structure": {"cell": {"a": 10.827, "b": 10.739, "c": 6.687}, "sites": [["Sr", "4a", 0, 0, 0], ["Hg", "4b", 0.25, 0.1675, 0.4406], ["Ge", "4b", 0.25, 0.2821, 0.9834], ["Se", "4b", 0.25, 0.0896, 0.8022], ["Se", "4b", 0.25, 0.4357, 0.7379], ["Se", "8c", 0.0755, 0.2709, 0.1973]], "relaxed_in": "r²SCAN+rVV10", "starting_structure": "a measured one from the Crystallography Open Database"}, "values": {"mean_charges_e": {"Sr": 1.55, "Hg": 0.45, "Ge": 1.04, "Se": -0.76}, "charges_of_unlike_sites_e": {"Se1": -0.71, "Se2": -0.82, "Se3": -0.76}, "mean_basin_volumes_Å3": {"Sr": 20.0, "Hg": 25.2, "Ge": 15.0, "Se": 33.2}}, "ground_state": {"method": "r²SCAN+rVV10", "program": "our DFT code", "energy_above_hull_meV_per_atom": 0, "magnetic_order": "none"}, "run_times": {"this_property": ["Our DFT code, r²SCAN+rVV10 single point with Bader charges (14 atoms, 108 k-points): 51 s on 4 vCPUs (AMD EPYC)."]}}